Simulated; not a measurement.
{"formula": "Sr2(VO)3(SeO3)5", "space_group": "Pnma", "property": "a calculation that gave no result", "of": "relaxed structure and ground state", "method": {"name": "PBE", "program": "VASP 6.6.1", "in_general": "The crystal is relaxed with density functional theory in VASP, a plane-wave PAW code, using PBE, a GGA functional, with spin. DFT starts from a learned potential's guess (PET-MAD or PET-OMat) where that lies near the starting structure, and from the starting structure too where the guess goes far. A few collinear magnetic orders are tried wherever a moment survives, and the relaxation keeps the starting symmetry unless such an order lowers it. All this is at 0 K, for perfectly ordered crystals, without zero-point energy, spin–orbit coupling, a Hubbard U or long-range dispersion forces. VASP gives the energies, forces and stresses, and our own optimiser moves the atoms and the cell, with the stress corrected for the finite cutoff."}, "notes": ["Its times may leave out other runs that it had begun."], "structure": {"relaxed_in": null, "starting_structure": "a measured one from the Crystallography Open Database", "before_relaxation": {"space_group": "Pnma", "cell": {"a": 16.921, "b": 10.644, "c": 9.059}, "sites": [["Sr", "4c", 0.191, 0.25, 0.1143], ["Sr", "4c", 0.2824, 0.25, 0.6449], ["V", "4c", 0.4794, 0.25, 0.5207], ["V", "8d", 0.1593, 0.5076, 0.4694], ["Se", "4c", 0.0628, 0.25, 0.6036], ["Se", "8d", 0.0471, 0.0187, 0.1825], ["Se", "8d", 0.1854, 0.5195, 0.8214], ["O", "4c", 0.044, 0.25, 0.7813], ["O", "4c", 0.4323, 0.25, 0.368], ["O", "8d", 0.0604, 0.1154, 0.0331], ["O", "8d", 0.0889, 0.6065, 0.4646], ["O", "8d", 0.0898, 0.6157, 0.1191], ["O", "8d", 0.1215, 0.0827, 0.2831], ["O", "8d", 0.1302, 0.1305, 0.6005], ["O", "8d", 0.2172, 0.5653, 0.6505], ["O", "8d", 0.2394, 0.6199, 0.9219], ["O", "8d", 0.2482, 0.1059, 0.8604]]}}, "notes_on_the_results": {"notes": ["It was stopped before it finished."]}, "run_times": {"this_calculation": ["The learned potential PET-OMat, first guess at the structure, which DFT may not use (112 atoms): 34 s on 4 vCPUs (AMD EPYC).", "VASP, PBE single point, 10 runs (112 atoms): from 23 min (4 k-points, light settings) to 4.2 h (18 k-points, spin-polarised) on 32 vCPUs, summing to 14 h.", "The learned potential PET-OMat, finite-difference Hessian to precondition DFT's relaxation (112 atoms): 49 s on 4 vCPUs (AMD EPYC).", "VASP, PBE relaxation (112 atoms, 4 k-points, spin-polarised, 7 steps): 4.3 h on 32 vCPUs (AMD EPYC).", "VASP, PBE single point with band energies, unfinished (112 atoms, 18 k-points, spin-polarised): 10 h on 32 vCPUs (AMD EPYC).", "Together these used 907 vCPU-hours."]}}